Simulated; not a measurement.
{"formula": "CdZnSe2", "space_group": "Pmn2_1", "property": "shifts of the vibrations at Γ with pressure", "method": {"name": "harmonic modes at Γ, from force constants by displacements in r²SCAN+rVV10, in cells with 2% less and more volume, with the shape and atoms relaxed", "program": "The DFT code, with our own scripts for the modes and their slopes", "known_error": "In our tests on 14 insulators without moments, half of 62 measured slopes, all under 10 cm⁻¹ per GPa, were met within 0.4, and nine in ten within 1.1."}, "notes": ["A Grüneisen parameter is −d ln ν/d ln V, and a slope is that times the frequency over the bulk modulus, both at zero pressure and 0 K.", "Under 50 cm⁻¹ neither a Grüneisen parameter nor a slope counts as a value, since a small error in the forces can change them much.", "In our tests, two codes' Grüneisen parameters differed by up to 0.15 for lines above 170 cm⁻¹, and mostly by up to 0.4 for those from 90 to 150, and none under 90 was compared. For a line near 90 cm⁻¹ that pressure softens fast, they were −5.9 and −4.4.", "Polar modes are taken at their transverse frequencies.", "The remaining notes are on the crystal's structure and ground state.", "The gap in r²SCAN+rVV10 is typically 20 to 30% too narrow, by our tests."], "structure": {"cell": {"a": 4.119, "b": 7.26, "c": 6.751}, "sites": [["Cd", "2a", 0, 0.0935, 0], ["Zn", "2a", 0, 0.4228, 0.4973], ["Se", "2a", 0, 0.1042, 0.6106], ["Se", "2a", 0, 0.4351, 0.1325]], "relaxed_in": "r²SCAN+rVV10", "starting_structure": "a calculated one from the Alexandria database"}, "values": {"highest_mode_slope_cm-1_per_GPa": 6.0, "highest_mode_gruneisen_parameter": 1.64, "least_gruneisen_parameter_of_modes_from_50_cm-1": -1.7, "modes": [{"frequency_cm-1": 33, "symmetry": "A2", "allowed_in": "Raman", "gruneisen_parameter": null, "slope_cm-1_per_GPa": null, "kinetic_energy_and_motion": "Cd 64%, Se 34%"}, {"frequency_cm-1": 40, "symmetry": "B1", "allowed_in": "Raman and infrared", "gruneisen_parameter": null, "slope_cm-1_per_GPa": null, "kinetic_energy_and_motion": "Se 42%, Cd 30%, Zn 28%"}, {"frequency_cm-1": 40, "symmetry": "A1", "allowed_in": "Raman and infrared", "gruneisen_parameter": null, "slope_cm-1_per_GPa": null, "kinetic_energy_and_motion": "Cd 43%, Se 40%, Zn 17%"}, {"frequency_cm-1": 60, "symmetry": "A2", "allowed_in": "Raman", "gruneisen_parameter": -1.7, "slope_cm-1_per_GPa": -1.7, "kinetic_energy_and_motion": "Zn 57%, Se 39%"}, {"frequency_cm-1": 64, "symmetry": "A1", "allowed_in": "Raman and infrared", "gruneisen_parameter": -0.3, "slope_cm-1_per_GPa": -0.3, "kinetic_energy_and_motion": "Se 36%, Zn 32%, Cd 31%"}, {"frequency_cm-1": 67, "symmetry": "B2", "allowed_in": "Raman and infrared", "gruneisen_parameter": -0.7, "slope_cm-1_per_GPa": -0.8, "kinetic_energy_and_motion": "Cd 56%, Se 25%, Zn 19%"}, {"frequency_cm-1": 136, "symmetry": "A1", "allowed_in": "Raman and infrared", "gruneisen_parameter": 0.8, "slope_cm-1_per_GPa": 1.9, "kinetic_energy_and_motion": "Se 40%, Zn 35%, Cd 26%"}, {"frequency_cm-1": 143, "symmetry": "B2", "allowed_in": "Raman and infrared", "gruneisen_parameter": 0.8, "slope_cm-1_per_GPa": 1.9, "kinetic_energy_and_motion": "Cd 56%, Zn 26%, Se 17%"}, {"frequency_cm-1": 163, "symmetry": "B2", "allowed_in": "Raman and infrared", "gruneisen_parameter": 1.2, "slope_cm-1_per_GPa": 3.4, "kinetic_energy_and_motion": "Zn 48%, Se 31%, Cd 22%"}, {"frequency_cm-1": 178, "symmetry": "A1", "allowed_in": "Raman and infrared", "gruneisen_parameter": 1.53, "slope_cm-1_per_GPa": 4.6, "kinetic_energy_and_motion": "Se 62%, Cd 29%"}, {"frequency_cm-1": 178, "symmetry": "B1", "allowed_in": "Raman and infrared", "gruneisen_parameter": 1.37, "slope_cm-1_per_GPa": 4.1, "kinetic_energy_and_motion": "Se 62%, Cd 36%"}, {"frequency_cm-1": 181, "symmetry": "A1", "allowed_in": "Raman and infrared", "gruneisen_parameter": 1.74, "slope_cm-1_per_GPa": 5.3, "kinetic_energy_and_motion": "Se 64%, Cd 36%"}, {"frequency_cm-1": 182, "symmetry": "A2", "allowed_in": "Raman", "gruneisen_parameter": 1.66, "slope_cm-1_per_GPa": 5.1, "kinetic_energy_and_motion": "Se 62%, Cd 27%"}, {"frequency_cm-1": 182, "symmetry": "B2", "allowed_in": "Raman and infrared", "gruneisen_parameter": 1.28, "slope_cm-1_per_GPa": 3.9, "kinetic_energy_and_motion": "Se 83%"}, {"frequency_cm-1": 190, "symmetry": "B2", "allowed_in": "Raman and infrared", "gruneisen_parameter": 1.55, "slope_cm-1_per_GPa": 4.9, "kinetic_energy_and_motion": "Se 55%, Zn 28%, Cd 17%"}, {"frequency_cm-1": 193, "symmetry": "A2", "allowed_in": "Raman", "gruneisen_parameter": 2.31, "slope_cm-1_per_GPa": 7.5, "kinetic_energy_and_motion": "Se 64%, Zn 31%; stretches Zn–Se"}, {"frequency_cm-1": 194, "symmetry": "B1", "allowed_in": "Raman and infrared", "gruneisen_parameter": 2.24, "slope_cm-1_per_GPa": 7.3, "kinetic_energy_and_motion": "Zn 51%, Se 49%; stretches Zn–Se"}, {"frequency_cm-1": 201, "symmetry": "A1", "allowed_in": "Raman and infrared", "gruneisen_parameter": 2.16, "slope_cm-1_per_GPa": 7.3, "kinetic_energy_and_motion": "Se 53%, Zn 46%; stretches Zn–Se"}, {"frequency_cm-1": 202, "symmetry": "B2", "allowed_in": "Raman and infrared", "gruneisen_parameter": 1.71, "slope_cm-1_per_GPa": 5.8, "kinetic_energy_and_motion": "Se 75%, Zn 16%; stretches Zn–Se"}, {"frequency_cm-1": 216, "symmetry": "B2", "allowed_in": "Raman and infrared", "gruneisen_parameter": 1.91, "slope_cm-1_per_GPa": 6.9, "kinetic_energy_and_motion": "Se 67%, Zn 31%; stretches Zn–Se"}, {"frequency_cm-1": 216, "symmetry": "A1", "allowed_in": "Raman and infrared", "gruneisen_parameter": 1.64, "slope_cm-1_per_GPa": 6.0, "kinetic_energy_and_motion": "Se 58%, Zn 42%; stretches Zn–Se"}], "bulk_modulus_GPa": 60, "percent_change_of_axes_for_1_percent_of_volume": {"a": 0.38, "b": 0.29, "c": 0.33}}, "ground_state": {"method": "r²SCAN+rVV10", "program": "dft", "energy_above_hull_meV_per_atom": 17, "magnetic_order": "none"}, "notes_on_the_results": {"notes": ["A separate calculation of its harmonic spectrum, by frozen waves, found no imaginary mode at its own wavevectors.", "The remaining notes are on the crystal's structure and ground state.", "Another structure of this formula, one built by analogy in space group I-42d, lies 13 meV per atom below the crystal."]}, "run_times": {"this_property": ["r²SCAN+rVV10 relaxation in a fixed cell, 6 runs (8 atoms, 180 k-points): from 12 s (3 steps) to 52 s (4 steps) on 16 vCPUs, summing to 2.2 min.", "r²SCAN+rVV10 finite-difference Γ-point phonons with their ground state, 4 runs (8 atoms): from 57 s (128 k-points) to 5.0 min (450 k-points) on 16 vCPUs, summing to 12 min.", "Together these used 3.7 vCPU-hours."]}}